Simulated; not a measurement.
{"formula": "Ag3Sc3HfS8", "space_group": "C2/m", "property": "effective masses", "method": {"name": "r²SCAN without spin–orbit coupling or phonons, as the bare bands' conductivity masses, averaged over each edge's carriers at 300 K", "program": "The DFT code and BoltzTraP2 26.3.1", "known_error": "In our tests against HSE06 with spin–orbit coupling, r²SCAN's mean masses were 8% off for the electrons of 12 semiconductors and 13% off for the holes of nine, which were mostly too light."}, "notes": ["A carrier's mass is the harmonic mean over directions.", "The distance to the next band is the least at one k-point, among the states within 0.1 eV of the edge.", "Coordinates of k are in the reciprocal axes of the conventional cell.", "The remaining notes are on the crystal's structure and ground state.", "r²SCAN puts Cu's and Ag's filled d levels too high, so such a compound's gap is typically 0.6 to 1.1 eV too narrow, and can close."], "caution": "The crystal's structure or ground state is in some doubt; see the notes after the results.", "structure": {"cell": {"a": 13.014, "b": 7.448, "c": 10.083, "beta": 139.42}, "sites": [["Ag", "2a", 0, 0, 0], ["Ag", "4e", 0.25, 0.25, 0], ["Sc", "2c", 0, 0, 0.5], ["Sc", "4f", 0.25, 0.25, 0.5], ["Hf", "2d", 0, 0.5, 0.5], ["S", "4i", 0.0383, 0, 0.2832], ["S", "4i", 0.4615, 0, 0.7126], ["S", "8j", 0.2102, 0.2523, 0.7164]], "relaxed_in": "r²SCAN", "starting_structure": "a calculated one from the Alexandria database"}, "values": {"electron_mass_mₑ": 0.97, "electron_masses_by_direction_mₑ": {"along b": 0.61, "at 8° from a": 1.1, "at 8° from the normal to the ab plane": 1.8}, "electron_density_of_states_mass_mₑ": 0.98, "effective_density_of_conduction_states_at_300_K_per_cm3": 2.4e+19, "conduction_bottom_at": "zone-boundary point k = (0, 0, 0.5)", "distance_to_the_next_conduction_band_eV": 0.04, "hole_mass_mₑ": 0.79, "hole_masses_by_direction_mₑ": {"at 6° from a": 0.52, "at 6° from the normal to the ab plane": 1.0, "along b": 1.1}, "hole_density_of_states_mass_mₑ": 0.89, "effective_density_of_valence_states_at_300_K_per_cm3": 2.1e+19, "valence_top_at": "zone-boundary point k = (1, 0, −0.5)", "distance_to_the_next_valence_band_eV": 0.31}, "ground_state": {"method": "r²SCAN", "program": "dft", "energy_above_hull_meV_per_atom": 39, "magnetic_order": "none"}, "notes_on_the_results": {"notes": ["The remaining notes are on the crystal's structure and ground state.", "The crystal's relaxation moved far from the starting structure."]}, "run_times": {"this_property": ["r²SCAN single point with band energies, 5 runs (15 atoms, 3×3×3 k-mesh): from 8 s (bands at 55 k-points) to 24 s (bands at 320 k-points) on 16 vCPUs (AMD EPYC), summing to 84 s.", "BoltzTraP2, band interpolation and Boltzmann transport (15 atoms, 5 bands, 561 irreducible k-points): 5 s on 4 vCPUs (AMD EPYC).", "Together these used 23 vCPU-minutes."]}}